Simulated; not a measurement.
{"formula": "NbS2", "space_group": "R-3m", "property": "phonon spectrum", "method": {"name": "harmonic phonons by finite displacements in r²SCAN+rVV10", "program": "Our DFT code for the forces and phonopy 4.13 for the interpolation, with our own scripts for the force constants and sums", "known_error": "In our tests of r²SCAN, 11 of 136 crystals with a measured structure had an imaginary mode, and in 7 crystals whose lowest mode was at 20i to 73i cm⁻¹, VASP's lay within 9 cm⁻¹ of it."}, "notes": ["The force constants are from frozen waves at 8 distinct wavevectors, on a superlattice that is at least 13 Å across.", "The electrons are smeared by 0.15 eV, which weakens any anomaly that comes from the Fermi surface.", "The zone's boundary is listed only where a wave doubles the cell.", "In a metal an imaginary mode can depend on the functional: in our test on a compound without moments, one of about 70i cm⁻¹ in r²SCAN was a real 75 in PBEsol.", "The k-points can move a metal's low modes far: in our tests a denser mesh raised one by half in one metal, and made a large imaginary one real in another.", "The dispersion's lines are in the reciprocal axes of the conventional cell, and run from Γ up to the wave that doubles the primitive cell. A point with * is interpolated, which is least sure for the lowest branches, and can make a real mode imaginary.", "A negative frequency is an imaginary one.", "Wavevectors q are in the reciprocal axes of the conventional cell."], "caution": "Some of these results are doubtful; see the notes after them.", "values": {"has_imaginary_modes": true, "most_imaginary_frequency_cm-1": -92, "most_imaginary_at": "q = (1/4, 0, 1)", "highest_frequency_cm-1": 410, "optical_frequencies_at_gamma_cm-1": [209, 209, 253, 253, 365, 400], "frequencies_at_zone_boundary_cm-1": {"q = (0, 0, 3/2)": [21, 21, 60, 206, 206, 251, 251, 358, 410], "q = (0, 1/2, 1)": [113, 135, 166, 232, 266, 298, 305, 338, 349], "q = (1/2, 0, 1/2)": [114, 134, 164, 231, 269, 299, 310, 337, 347]}, "dispersion_cm-1": {"(ζ, 0, 0)": {"ζ = 0": [0, 0, 0, 209, 209, 253, 253, 365, 400], "ζ = 3/8*": [100, 110, 113, 219, 268, 291, 306, 328, 352], "ζ = 3/4": [-92, 64, 73, 205, 258, 266, 273, 343, 365], "ζ = 9/8*": [-60, 33, 55, 204, 215, 250, 257, 356, 394], "ζ = 3/2": [113, 135, 166, 232, 266, 298, 305, 338, 349]}, "(ζ, ζ, 0)": {"ζ = 0": [0, 0, 0, 209, 209, 253, 253, 365, 400], "ζ = 1/8*": [-74, -32, 56, 208, 238, 262, 269, 355, 365], "ζ = 1/6*": [-58, -5, 75, 219, 251, 279, 286, 347, 348], "ζ = 1/4": [-73, 106, 120, 258, 279, 290, 319, 324, 334], "ζ = 1/3*": [61, 62, 116, 283, 292, 294, 319, 322, 322], "ζ = 1/2": [113, 135, 166, 232, 266, 298, 305, 338, 349]}, "(0, 0, ζ)": {"ζ = 0": [0, 0, 0, 209, 209, 253, 253, 365, 400], "ζ = 3/8*": [8, 8, 23, 209, 209, 252, 252, 364, 402], "ζ = 3/4*": [15, 15, 42, 208, 208, 252, 252, 361, 406], "ζ = 9/8*": [20, 20, 55, 207, 207, 251, 251, 359, 409], "ζ = 3/2": [21, 21, 60, 206, 206, 251, 251, 358, 410]}}, "density_of_states": {"bin_width_cm-1": 25, "percent_of_modes": [1, 3, 4, 5, 9, 3, 1, 0, 6, 5, 14, 12, 8, 15, 5, 1, 0], "percent_imaginary": 7.2}, "mean_frequency_cm-1": null, "zero_point_energy_meV_per_atom": null, "vibrational_entropy_J_per_K_mol_atoms": null, "isochoric_heat_capacity_J_per_K_mol_atoms": null}, "measured": ["Measured on NbS2 (3-layer polytype, R3m): highest zone-centre phonon 450 cm⁻¹ (Raman spectroscopy)."], "structure": {"cell": {"a": 3.373, "c": 18.238}, "sites": [["Nb", "3a", 0, 0, 0], ["S", "6c", 0, 0, 0.2495]], "relaxed_in": "r²SCAN+rVV10", "starting_structure": "a calculated one from the Materials Project"}, "ground_state": {"method": "r²SCAN+rVV10", "program": "our DFT code", "energy_above_hull_meV_per_atom": 50, "magnetic_order": "none"}, "notes_on_the_results": {"notes": ["The imaginary modes weren't calculated again with more k-points, although too few can make one where the bands are steep.", "There are imaginary modes at 4 of the 8 wavevectors that were calculated. The lowest calculated mode is 92i cm⁻¹ at q = (1/4, 0, 1). It has 88% of its kinetic energy on Nb and 12% on S, and moves the atoms mostly perpendicular to c. Nb moves furthest. So the crystal, as calculated, would distort at 0 K, unless zero-point motion prevents it. Heat can make such a structure stable, which harmonic phonons can't show.", "The sums over the modes don't count as values, since they need every mode to be real. With every imaginary mode, which is 7.2% of all, taken as a real one of the same size, the sums over the zone give a mean frequency of 223 cm⁻¹, a zero-point energy of 41.5 meV per atom, and at 298 K an entropy of 29.4 and a heat capacity of 22.3 J/(K·mol of atoms). The lowest gap in the spectrum runs from 167 to 204 cm⁻¹.", "The remaining notes are on the crystal's structure and ground state.", "The crystal lies 50 meV per atom above another structure of this formula, one from the Materials Project in space group P6_3/mmc."]}, "run_times": {"this_property": ["Our DFT code, r²SCAN+rVV10 single point (3 atoms, 3,136 k-points): 12 s on 4 vCPUs (AMD EPYC).", "Our DFT code, r²SCAN+rVV10 single point, 26 runs: from 13 s (3 atoms, 3,136 k-points) to 45 s (12 atoms, 784 k-points) on 16 vCPUs (AMD EPYC), summing to 12 min.", "phonopy, phonon spectrum and thermal properties from given force constants (3 atoms): 1 s on 4 vCPUs (Intel Xeon).", "phonopy, phonon density of states from given force constants (3 atoms): 1 s on 4 vCPUs (AMD EPYC).", "phonopy, phonon dispersion from given force constants (3 atoms): 1 s on 4 vCPUs (AMD EPYC).", "Together these used 3.3 vCPU-hours."]}}